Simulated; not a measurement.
{"material": "Ni(001) on C(001) (diamond structure)", "family": "metal films on covalent crystals", "design": {"metal": "Ni(001)", "substrate": "diamond(001)"}, "interface": "Ni(001) on C(001) (diamond structure)", "metal_structure": "fcc", "model": "A clean film on a clean face, at 0 K. It is strained to a common cell with at least six of its atoms to a layer, and never to a smaller one or a multiple of that, even where the two lattices match, so it usually meets the face at many different sites. The work of adhesion is the work to part them, or twice the metal's surface energy if that is less. The contact angle follows from it by the Young–Dupré equation.", "method": "r²SCAN+rVV10 with PAW at 450 eV, in the DFT code. The learned potential PET-MAD searched for the face's reconstruction and the film's placing, and DFT relaxed the lowest that it found, with the ceramic's lower half held and the film's outer layers rigid. There is no dipole correction. Each material's crystal and surface energy, and an insulator's band edges, were calculated once beforehand, and aren't among this design's timed runs.", "check_against_measurements": {"summary": "This method failed its check. The work of adhesion was compared with published wetting, mostly read at second hand. Nearly all is of liquid drops, whose works were divided by 0.78, the median ratio of the liquids' measured tensions to the calculated surface energies. On 27 pairs, changes were 0.65 J/m² off, where 0.45 was allowed and predicting none gives 0.61, and the values were 0.7 J/m² too high on average, perhaps because the measured faces were oxidised. Changes of metal on one crystal were 0.44 off, against 0.70, and changes of crystal 0.92, against 0.36. The angle was not scored, and the height and the barrier are unchecked. Only six of the listed crystals were compared, and no film of Sb, Bi or a compound.", "properties": {}}, "known_limit": "The work to part is the strained film's, while the metal's surface energy is the unstrained one. The contact angle, the cap on the work of adhesion and any interface energy therefore mix the two, and may be biased where the strain changes the film's area by over 5%, as it does in this cell. The size of that bias wasn't calculated.", "warnings": ["The pair was screened for reactions by a potential with no spin, which can miss this metal's."], "work_of_adhesion_J_per_m2": 3.85, "work_to_part_J_per_m2": 3.85, "work_to_part_before_sides_relax_J_per_m2": 5.12, "work_to_part_by_PET_MAD_J_per_m2": 3.19, "given_back_as_sides_relax_J_per_m2": {"film": 0.11, "ceramic": 1.16}, "contact_angle_degrees": 71, "metal_surface_energy_J_per_m2": 2.91, "ceramic_surface_energy_mean_of_both_faces_J_per_m2": 5.57, "first_layer_above_highest_ceramic_atom_angstrom": 1.68, "first_layer_to_nearest_ceramic_atom": {"Ni–C": {"least_angstrom": 1.87, "mean_angstrom": 2.02, "film_atoms": 10, "film_atoms_near_the_least": 8, "near_means_within_angstrom": 0.35}}, "in_the_top_angstrom_of_a_cell_of_the_bare_face": "4 C", "area_angstrom2": 63.3, "film_principal_strains": [0.0264, 0.0264], "angle_as_laid_between_film_shortest_in_plane_bond_and_face_shortest_repeat_degrees": 36.9, "k_mesh": [5, 2, 1], "electron_barrier_with_HSE06_edges_eV": 4.28, "ceramic_HSE06_gap_on_its_mesh_eV": 5.34, "barrier_range_over_the_middle_atoms_eV": 0.37, "barrier_definition": "The bulk's HSE06 conduction edge, lined up on the electrostatic potential at the slab's middle atoms, less the slab's r²SCAN+rVV10 Fermi level. The range is the span of those atoms' line-ups. That span is between single sites of a thin, relaxed slab, and isn't the mean's error. In 173 test designs the innermost atoms alone moved the mean by at most about 0.25 eV.", "bulk_HSE06_and_r2SCAN_edges_seconds_on_16_CPUs": 7, "structure_relaxed_by_PET_MAD": {"cell_angstrom": [[5.032, 2.516, 0.0], [-5.032, 10.064, 0.0], [0.0, 0.0, 25.55]], "elements": ["C", "C", "C", "C", "C", "C", "C", "C", "C", "C", "C", "C", "C", "C", "C", "C", "C", "C", "C", "C", "C", "C", "C", "C", "C", "C", "C", "C", "C", "C", "C", "C", "C", "C", "C", "C", "C", "C", "C", "C", "C", "C", "C", "C", "C", "C", "C", "C", "C", "C", "C", "C", "C", "C", "C", "C", "C", "C", "C", "C", "C", "C", "C", "C", "C", "C", "C", "C", "C", "C", "C", "C", "C", "C", "C", "C", "C", "C", "C", "C", "C", "C", "C", "C", "C", "C", "C", "C", "C", "C", "C", "C", "C", "C", "C", "C", "C", "C", "C", "C", "Ni", "Ni", "Ni", "Ni", "Ni", "Ni", "Ni", "Ni", "Ni", "Ni", "Ni", "Ni", "Ni", "Ni", "Ni", "Ni", "Ni", "Ni", "Ni", "Ni", "Ni", "Ni", "Ni", "Ni", "Ni", "Ni", "Ni", "Ni", "Ni", "Ni", "Ni", "Ni", "Ni", "Ni", "Ni", "Ni", "Ni", "Ni", "Ni", "Ni"], "positions_angstrom": [[0.687, 1.26, 5.5], [0.687, 3.776, 5.5], [0.687, 6.292, 5.5], [0.687, 8.807, 5.5], [-4.344, 8.807, 5.5], [-0.688, 11.323, 5.5], [4.344, 3.776, 5.5], [-0.688, 3.776, 5.5], [-0.688, 6.292, 5.5], [-0.688, 8.808, 5.5], [-3.866, 10.065, 6.179], [1.165, 2.517, 6.179], [1.165, 5.033, 6.179], [1.165, 7.549, 6.179], [1.165, 10.065, 6.179], [-1.166, 10.065, 6.179], [3.866, 2.518, 6.179], [-1.166, 2.518, 6.179], [-1.166, 5.034, 6.179], [-1.166, 7.549, 6.179], [-0.0, 0.001, 7.237], [-0.0, 2.517, 7.237], [-0.0, 5.033, 7.237], [-0.0, 7.549, 7.237], [-0.0, 10.065, 7.237], [-2.516, 10.065, 6.983], [2.516, 2.517, 6.983], [2.516, 5.033, 6.983], [-2.516, 5.033, 6.983], [-2.516, 7.549, 6.983], [2.516, 1.259, 7.928], [2.516, 3.775, 7.928], [2.516, 6.291, 7.928], [-2.516, 6.291, 7.928], [-2.516, 8.806, 7.928], [-0.0, 1.259, 8.072], [-0.0, 3.775, 8.072], [-0.0, 6.291, 8.072], [-0.0, 8.807, 8.072], [-0.0, 11.323, 8.072], [1.258, 1.258, 8.896], [1.258, 3.774, 8.896], [1.258, 6.29, 8.896], [1.258, 8.806, 8.896], [-3.774, 8.806, 8.896], [-1.258, 11.322, 8.896], [3.774, 3.774, 8.896], [-1.258, 3.774, 8.896], [-1.258, 6.29, 8.896], [-1.258, 8.806, 8.896], [-3.75, 10.065, 9.783], [1.284, 2.519, 9.784], [1.281, 5.033, 9.788], [1.278, 7.545, 9.785], [-3.755, 7.547, 9.784], [-1.283, 10.063, 9.782], [3.753, 2.517, 9.784], [-1.279, 2.519, 9.785], [-1.282, 5.031, 9.788], [-1.286, 7.545, 9.783], [0.004, 0.002, 10.619], [0.005, 2.521, 10.619], [-0.001, 5.032, 10.628], [-0.007, 7.544, 10.619], [-0.006, 10.063, 10.619], [-2.517, 10.064, 10.728], [2.521, 2.52, 10.731], [2.518, 5.036, 10.734], [-2.52, 5.028, 10.734], [-2.523, 7.544, 10.73], [2.523, 1.26, 11.655], [2.526, 3.784, 11.656], [2.515, 6.29, 11.671], [-2.528, 6.28, 11.655], [-2.524, 8.805, 11.654], [-0.001, 11.322, 11.467], [0.015, 1.266, 11.46], [0.007, 3.774, 11.477], [-0.01, 6.292, 11.476], [-0.017, 8.799, 11.459], [1.191, 1.255, 12.467], [1.189, 3.779, 12.472], [1.162, 6.295, 12.49], [1.148, 8.799, 12.459], [-3.859, 8.799, 12.476], [-1.176, 11.329, 12.476], [3.88, 3.782, 12.46], [-1.167, 3.771, 12.491], [-1.194, 6.285, 12.47], [-1.194, 8.81, 12.466], [-4.235, 10.06, 13.234], [0.86, 2.517, 13.272], [0.808, 5.034, 13.285], [0.751, 7.558, 13.287], [0.78, 10.042, 13.262], [-0.801, 10.067, 13.236], [4.248, 2.537, 13.264], [-0.759, 2.507, 13.287], [-0.815, 5.03, 13.286], [-0.866, 7.547, 13.269], [0.76, 12.362, 15.085], [-0.785, 10.287, 15.087], [2.854, 10.78, 14.902], [-1.357, 13.764, 14.834], [2.16, 14.382, 14.902], [-1.705, 17.412, 14.991], [-3.342, 15.299, 14.991], [0.139, 15.755, 15.011], [-3.692, 18.946, 14.836], [-0.159, 19.468, 15.012], [2.503, 12.582, 16.65], [1.04, 10.552, 16.653], [-0.486, 8.56, 16.69], [0.465, 14.088, 16.692], [-1.062, 12.097, 16.653], [-0.009, 17.614, 16.664], [-1.566, 15.57, 16.65], [-3.052, 13.57, 16.647], [-2.0, 19.142, 16.648], [-3.486, 17.142, 16.649], [0.744, 12.33, 18.317], [-0.765, 10.317, 18.317], [2.757, 10.82, 18.317], [-1.268, 13.84, 18.317], [2.254, 14.343, 18.317], [-1.772, 17.362, 18.317], [-3.281, 15.349, 18.317], [0.241, 15.852, 18.317], [-3.784, 18.871, 18.317], [-0.262, 19.375, 18.317], [2.506, 12.582, 20.05], [0.996, 10.569, 20.05], [-0.513, 8.556, 20.05], [0.493, 14.091, 20.05], [-1.017, 12.078, 20.05], [-0.01, 17.614, 20.05], [-1.52, 15.601, 20.05], [-3.029, 13.588, 20.05], [-2.023, 19.123, 20.05], [-3.532, 17.11, 20.05]]}, "structure_relaxed_by_DFT": {"cell_angstrom": [[5.032, 2.516, 0.0], [-5.032, 10.064, 0.0], [0.0, 0.0, 25.55]], "elements": ["C", "C", "C", "C", "C", "C", "C", "C", "C", "C", "C", "C", "C", "C", "C", "C", "C", "C", "C", "C", "C", "C", "C", "C", "C", "C", "C", "C", "C", "C", "C", "C", "C", "C", "C", "C", "C", "C", "C", "C", "C", "C", "C", "C", "C", "C", "C", "C", "C", "C", "C", "C", "C", "C", "C", "C", "C", "C", "C", "C", "C", "C", "C", "C", "C", "C", "C", "C", "C", "C", "C", "C", "C", "C", "C", "C", "C", "C", "C", "C", "C", "C", "C", "C", "C", "C", "C", "C", "C", "C", "C", "C", "C", "C", "C", "C", "C", "C", "C", "C", "Ni", "Ni", "Ni", "Ni", "Ni", "Ni", "Ni", "Ni", "Ni", "Ni", "Ni", "Ni", "Ni", "Ni", "Ni", "Ni", "Ni", "Ni", "Ni", "Ni", "Ni", "Ni", "Ni", "Ni", "Ni", "Ni", "Ni", "Ni", "Ni", "Ni", "Ni", "Ni", "Ni", "Ni", "Ni", "Ni", "Ni", "Ni", "Ni", "Ni"], "positions_angstrom": [[0.687, 1.26, 5.5], [0.687, 3.776, 5.5], [0.687, 6.292, 5.5], [0.687, 8.807, 5.5], [-4.344, 8.807, 5.5], [-0.688, 11.323, 5.5], [4.344, 3.776, 5.5], [-0.688, 3.776, 5.5], [-0.688, 6.292, 5.5], [-0.688, 8.808, 5.5], [-3.866, 10.065, 6.179], [1.165, 2.517, 6.179], [1.165, 5.033, 6.179], [1.165, 7.549, 6.179], [1.165, 10.065, 6.179], [-1.166, 10.065, 6.179], [3.866, 2.518, 6.179], [-1.166, 2.518, 6.179], [-1.166, 5.034, 6.179], [-1.166, 7.549, 6.179], [-0.0, 0.001, 7.237], [-0.0, 2.517, 7.237], [-0.0, 5.033, 7.237], [-0.0, 7.549, 7.237], [-0.0, 10.065, 7.237], [-2.516, 10.065, 6.983], [2.516, 2.517, 6.983], [2.516, 5.033, 6.983], [-2.516, 5.033, 6.983], [-2.516, 7.549, 6.983], [2.516, 1.259, 7.928], [2.516, 3.775, 7.928], [2.516, 6.291, 7.928], [-2.516, 6.291, 7.928], [-2.516, 8.806, 7.928], [-0.0, 1.259, 8.072], [-0.0, 3.775, 8.072], [-0.0, 6.291, 8.072], [-0.0, 8.807, 8.072], [-0.0, 11.323, 8.072], [1.258, 1.258, 8.896], [1.258, 3.774, 8.896], [1.258, 6.29, 8.896], [1.258, 8.806, 8.896], [-3.774, 8.806, 8.896], [-1.258, 11.322, 8.896], [3.774, 3.774, 8.896], [-1.258, 3.774, 8.896], [-1.258, 6.29, 8.896], [-1.258, 8.806, 8.896], [-3.749, 10.064, 9.783], [1.285, 2.519, 9.784], [1.282, 5.033, 9.787], [1.28, 7.545, 9.785], [-3.753, 7.548, 9.784], [-1.283, 10.064, 9.783], [3.753, 2.516, 9.784], [-1.28, 2.519, 9.785], [-1.282, 5.031, 9.787], [-1.285, 7.545, 9.783], [0.004, 0.001, 10.618], [0.005, 2.521, 10.618], [-0.0, 5.032, 10.625], [-0.006, 7.544, 10.618], [-0.004, 10.063, 10.618], [-2.516, 10.064, 10.733], [2.522, 2.519, 10.734], [2.518, 5.036, 10.737], [-2.519, 5.028, 10.736], [-2.522, 7.545, 10.734], [2.523, 1.261, 11.662], [2.526, 3.783, 11.662], [2.515, 6.29, 11.674], [-2.527, 6.282, 11.661], [-2.523, 8.804, 11.661], [-0.0, 11.322, 11.47], [0.014, 1.265, 11.456], [0.007, 3.776, 11.475], [-0.008, 6.289, 11.474], [-0.014, 8.8, 11.456], [1.187, 1.257, 12.466], [1.19, 3.779, 12.469], [1.167, 6.294, 12.488], [1.15, 8.798, 12.462], [-3.857, 8.8, 12.481], [-1.175, 11.328, 12.481], [3.881, 3.782, 12.463], [-1.168, 3.771, 12.488], [-1.192, 6.285, 12.468], [-1.188, 8.808, 12.466], [-4.234, 10.064, 13.236], [0.849, 2.522, 13.262], [0.814, 5.032, 13.288], [0.753, 7.55, 13.281], [0.78, 10.042, 13.268], [-0.798, 10.064, 13.237], [4.253, 2.538, 13.269], [-0.755, 2.515, 13.281], [-0.816, 5.032, 13.288], [-0.851, 7.543, 13.261], [0.736, 12.342, 15.087], [-0.754, 10.306, 15.088], [2.835, 10.81, 14.915], [-1.33, 13.779, 14.87], [2.181, 14.356, 14.915], [-1.73, 17.406, 14.986], [-3.314, 15.31, 14.988], [0.178, 15.803, 14.997], [-3.717, 18.935, 14.872], [-0.191, 19.428, 14.997], [2.507, 12.583, 16.645], [1.044, 10.55, 16.669], [-0.489, 8.546, 16.667], [0.473, 14.104, 16.667], [-1.06, 12.1, 16.669], [-0.008, 17.615, 16.668], [-1.554, 15.573, 16.654], [-3.046, 13.566, 16.642], [-2.0, 19.148, 16.642], [-3.492, 17.141, 16.654], [0.747, 12.332, 18.344], [-0.763, 10.319, 18.344], [2.76, 10.822, 18.344], [-1.266, 13.841, 18.344], [2.256, 14.344, 18.344], [-1.769, 17.363, 18.344], [-3.279, 15.351, 18.344], [0.244, 15.854, 18.344], [-3.782, 18.873, 18.344], [-0.26, 19.376, 18.344], [2.508, 12.583, 20.077], [0.998, 10.57, 20.077], [-0.511, 8.558, 20.077], [0.495, 14.093, 20.077], [-1.014, 12.08, 20.077], [-0.008, 17.615, 20.077], [-1.518, 15.602, 20.077], [-3.027, 13.59, 20.077], [-2.021, 19.124, 20.077], [-3.53, 17.112, 20.077]]}, "run_times": ["search of a film's placings with PET-MAD (140 atoms): 90 s on 16 vCPUs (AMD EPYC).", "r²SCAN+rVV10 relaxation of a slab (140 atoms): 523 s on 60 vCPUs (Intel Xeon).", "r²SCAN+rVV10 relaxation of a slab, 4 runs (40 to 100 atoms): 70 to 575 s each on 16 vCPUs (Intel Xeon).", "r²SCAN+rVV10 levels of a slab (140 atoms): 309 s on 60 vCPUs (Intel Xeon)."]}